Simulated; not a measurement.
{"formula": "Ag2MgInF7", "space_group": "Imma", "property": "spin–orbit splittings at the band edges", "method": {"name": "r²SCAN with spin–orbit coupling", "program": "dft", "known_error": "In our tests on 11 semiconductors with no atom heavier than tellurium, r²SCAN's split-off energies were typically 5% under the measured ones (in Carrier and Wei, arXiv:cond-mat/0403409), while its gaps are usually too narrow, and its spin splittings have had only one test against measurement (Sakano et al., arXiv:1205.3005)."}, "notes": ["The bands, and so the gap, were made self-consistent with spin–orbit coupling, with no atom moved.", "The crystal has an inversion, which with time reversal keeps every level twofold, so no band's spins are split.", "Coordinates of k are in the reciprocal axes of the conventional cell.", "The remaining notes are on the crystal's structure and ground state.", "r²SCAN puts Cu's and Ag's filled d levels too high, so such a compound's gap is typically 1 to 2 eV too narrow, and can close."], "structure": {"cell": {"a": 7.466, "b": 10.582, "c": 7.803}, "sites": [["Ag", "4a", 0, 0, 0], ["Ag", "4c", 0.25, 0.25, 0.25], ["Mg", "4d", 0.25, 0.25, 0.75], ["In", "4b", 0, 0, 0.5], ["F", "4e", 0, 0.25, 0.8153], ["F", "8h", 0, 0.1012, 0.269], ["F", "16j", 0.2073, 0.1191, 0.5709]], "relaxed_in": "r²SCAN", "starting_structure": "a calculated one from the Materials Cloud three-dimensional crystals database, as copied in the data set Massive Atomic Diversity"}, "values": {"r²SCAN_gap_without_the_coupling_eV": 1.87, "r²SCAN_gap_with_the_coupling_eV": 1.81, "valence_top_at": "near k = (0.67, 0, 0)", "conduction_bottom_at": "Γ", "valence_spin_splitting_meV": 0, "valence_spin_splitting_coefficient_α_eV_Å": 0, "conduction_spin_splitting_meV": 0, "conduction_spin_splitting_coefficient_α_eV_Å": 0}, "ground_state": {"method": "r²SCAN", "program": "dft", "energy_above_hull_meV_per_atom": 9, "magnetic_order": "none"}, "notes_on_the_results": {"notes": ["Without the coupling, neither edge is a threefold level that lies clear of the other bands, so no split-off energy is given."]}, "run_times": {"this_property": ["r²SCAN+SOC single point with band energies (22 atoms, 3×3×3 k-mesh, with a search for the band edges over many further k-points): 12 s on 16 vCPUs (AMD EPYC)."]}}